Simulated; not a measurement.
{"formula": "CsNa2Tl3Cl6", "space_group": "C2/m", "property": "relaxed structure and formation energy", "method": {"name": "r²SCAN+rVV10", "program": "our DFT code"}, "notes": ["A learned potential took the relaxation's first steps, and DFT finished it. No distortion of lower symmetry was looked for, except any that an order of spins or orbitals brings, so the crystal may be unstable against one.", "The values with spin–orbit coupling rest on a further run, with no atom moved. All the others leave it out. In our tests on six compounds, our DFT code and VASP differed by 0.01 eV per atom on average in the coupling's effect on the formation energy.", "The hull is built from a list of measured and predicted phases of these elements, in the same method. Most of those were relaxed by a learned potential and then loosely by DFT, which in a few left the potential's cell as it was.", "Without spin–orbit coupling, which lowers free atoms of Tl, Pb, Bi and Po, the cohesive energy is too high.", "A label such as Tl1 counts that element's sites, in the structure's order.", "The formation energy is relative to bcc Cs, bcc Na, hcp Tl and Cl₂ molecules.", "Our list of phases has no other structure of this formula, so none was compared.", "Without spin–orbit coupling, the gap in r²SCAN+rVV10 of a halide of Tl or Pb is typically about 10% too narrow.", "With spin–orbit coupling a gap in r²SCAN+rVV10 is usually too narrow, so it needn't be nearer the real one than the gap without."], "structure": {"cell": {"a": 19.114, "b": 4.343, "c": 8.824, "beta": 101.6}, "sites": [["Cs", "2a", 0, 0, 0], ["Na", "4i", 0.322, 0, 0.6527], ["Tl", "2c", 0, 0, 0.5], ["Tl", "4i", 0.3381, 0, 0.1737], ["Cl", "4i", 0.1761, 0, 0.5761], ["Cl", "4i", 0.1839, 0, 0.1226], ["Cl", "4i", 0.4655, 0, 0.7174]], "relaxed_in": "r²SCAN+rVV10", "before_relaxation": {"source": "a calculated one from the Alexandria database", "space_group": "C2/m", "cell": {"a": 19.649, "b": 4.485, "c": 9.07, "beta": 102.49}, "sites": [["Cs", "2a", 0, 0, 0], ["Na", "4i", 0.3255, 0, 0.6547], ["Tl", "2c", 0, 0, 0.5], ["Tl", "4i", 0.3311, 0, 0.1786], ["Cl", "4i", 0.1782, 0, 0.5775], ["Cl", "4i", 0.179, 0, 0.1205], ["Cl", "4i", 0.471, 0, 0.7189]]}}, "values": {"formation_energy_eV_per_atom": -1.652, "energy_above_hull_meV_per_atom": 61, "cohesive_energy_eV_per_atom": 3.15, "band_gap_eV": 3.53, "gap_is_direct": false, "least_direct_gap_eV": 3.55, "density_g_per_cm3": 4.65, "volume_Å3_per_atom": 29.9, "magnetic_order": "none", "formation_energy_with_spin_orbit_eV_per_atom": -1.61, "band_gap_with_spin_orbit_eV": 3.32, "least_direct_gap_with_spin_orbit_eV": 3.35, "dimensions_of_bonding": 3, "is_polar": false, "nearest_neighbours_Å": {"Na–Cl": 2.69, "Tl–Cl": 2.89, "Cs–Cl": 3.27}, "neighbours": {"Cs": "6 Cl (4 at 3.27 and 2 at 3.46 Å) [CsCl₆ octahedron, angles 74 to 106°]", "Na": "6 Cl at 2.69 to 2.97 Å [NaCl₆ octahedron, uneven bonds, angles 86 to 94°]", "Tl1": "6 Cl (4 at 3.06 and 2 at 3.30 Å) [TlCl₆ octahedron, angles 78 to 102°]", "Tl2": "5 Cl (1 at 2.89, 2 at 3.15 and 2 at 3.36 Å) [1 more Cl at 3.68 Å]", "Cl1": "3 Na (1 at 2.73 and 2 at 2.97 Å) and 3 Tl (2 at 3.15 and 1 at 3.30 Å)", "Cl2": "3 Tl (1 at 2.89 and 2 at 3.36 Å), 2 Na at 2.96 Å and 1 Cs at 3.46 Å", "Cl3": "1 Na at 2.69 Å, 2 Tl at 3.06 Å and 2 Cs at 3.27 Å"}, "lowest_mixture_of_other_formulas": [{"formula": "TlCl", "space_group": "Pm-3m", "share_of_atoms": 0.5, "formation_energy_eV_per_atom": -1.214, "structure_is_from": "the Materials Project"}, {"formula": "NaCl", "space_group": "Fm-3m", "share_of_atoms": 0.333, "formation_energy_eV_per_atom": -2.147, "structure_is_from": "the Materials Project"}, {"formula": "CsCl", "space_group": "Pm-3m", "share_of_atoms": 0.167, "formation_energy_eV_per_atom": -2.341, "structure_is_from": "the Materials Project"}], "energy_above_that_mixture_meV_per_atom": 61}, "notes_on_the_results": {"notes": ["Through its 6 Cl, Na shares edges with 4 Na and 6 Tl, and corners with 5 Tl. Through its 6 Cl, Tl1 shares edges with 4 Na and 2 Tl, and corners with 2 Na and 4 Tl (Tl–Cl–Tl 85°). Through its 5 Cl, Tl2 shares edges with 4 Na and 4 Tl, and corners with 4 Na and 2 Tl (Tl–Cl–Tl 85°). That count leaves out Cs.", "No moments survive from a start with parallel spins.", "The band gap is indirect, from the zone-boundary point k = (0.5, 0.5, −0.5) to a point near k = (0.84, 0.46, 0.16). At their nearest, the two edges' k-points lie 0.26 Å⁻¹ apart. The least direct gap lies at the zone-boundary point k = (0.5, 0.5, −0.5). Here k is in the reciprocal axes of the conventional cell."], "on_the_method": {"known_error": "On compounds with a large volume per atom in our tests, it missed measured formation enthalpies by 0.06 eV per atom and volumes by 1.7% on average. Its competing phases and elements may have used any of our builds. Put on one zero, their energies agreed within 0.13 meV per atom in nine of ten, but about one magnetic run in fifty ended in another state."}}, "run_times": {"relaxation_and_ground_state": ["The learned potential PET-MAD, first guess at the structure, which DFT may not use (12 atoms): 11 s on 4 vCPUs (AMD EPYC).", "Our DFT code, r²SCAN+rVV10 single point, 2 runs (12 atoms): 10 s (25 k-points) and 25 s (24 k-points, spin-polarised) on 4 vCPUs (Intel Xeon).", "Our DFT code, r²SCAN+rVV10 relaxation, 2 runs (12 atoms): 12 s (120 k-points, 2 steps) and 13 s (24 k-points, 8 steps) on 16 vCPUs (Intel Xeon).", "Our DFT code, r²SCAN+rVV10 single point with band energies, 2 runs (12 atoms, 36 k-points): 10 s (bands at 53 k-points) and 16 s (bands at 65 k-points) on 16 vCPUs (Intel Xeon).", "Our DFT code, r²SCAN+rVV10 single point with band energies, 2 runs (12 atoms, 36 k-points, bands at 15 k-points): 17 s each on 4 vCPUs (Intel Xeon).", "Our DFT code, r²SCAN+rVV10+SOC single point with band energies, 2 runs (12 atoms, 25 k-points): 13 s (bands at 10 k-points) and 19 s (with a search for the band edges over many further k-points) on 16 vCPUs (Intel Xeon).", "Together these used 27 vCPU-minutes."]}}